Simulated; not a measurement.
{"formula": "Pr2Fe12P7", "space_group": "P3", "property": "magnetic ground state among collinear orders", "method": {"name": "r²SCAN", "program": "our DFT code", "known_error": "On metals of V to Ni other than oxides and halides in our tests, it told rightly whether a magnet has a net moment or is an antiferromagnet in 82 of 96, made strong magnets' net moments 14% too large on average, and gave moments to 13 of 22 that have no magnetic order. Its competing phases and elements may have used any of our builds. Put on one zero, their energies agreed within 0.13 meV per atom in nine of ten, but about one magnetic run in fifty ended in another state."}, "notes": ["The moments are spins alone, and a site's is that within a sphere whose radius is about 0.4 of its atom's shortest bond.", "A label such as Pr2 counts that element's sites, in the structure's order.", "Pr is calculated as trivalent, with its 4f electrons held in the core, so their moment and levels are left out. Its PAW file is pslibrary's, regenerated with an added f projector that was set by agreement with VASP.", "r²SCAN puts the magnetic metals Cr, Fe and Co too low in energy beside many of their compounds, so one that has been made can seem unstable, most of all where that element is among its competing phases.", "Plain r²SCAN's moments in the antiferromagnetic metals that we tested were about right where the measured ones are large, but 1 to 2 μB too high where those are about 2 μB or less. Plain r²SCAN also gives moments, small or large, to many metals that have no magnetic order."], "caution": "Some of these results are doubtful; see the notes after them.", "structure": {"cell": {"a": 9.314, "c": 3.739}, "sites": [["Pr", "1a", 0, 0, 0], ["Pr", "1b", "1/3", "2/3", 0.4932], ["Fe", "3d", 0.042, 0.7562, 0.4827], ["Fe", "3d", 0.0897, 0.3774, 0.0065], ["Fe", "3d", 0.4625, 0.248, 0.9227], ["Fe", "3d", 0.5118, 0.0599, 0.4659], ["P", "1c", "2/3", "1/3", 0.4015], ["P", "3d", 0.0714, 0.6283, 0.9807], ["P", "3d", 0.2565, 0.0365, 0.5065]], "relaxed_in": "r²SCAN", "starting_structure": "a calculated one from the Materials Project"}, "values": {"magnetic_order_without_4f_moments": "antiferromagnetic", "kind_of_order_is_decided_in_this_method": true, "net_moment_without_4f_moments_μB_per_formula_unit": 0.0, "site_moments_without_4f_moments_μB": {"Pr2": [0.05, -0.05], "Fe1": [2.19, -2.19], "Fe4": [2.14, -2.14], "Fe2": [2.11, -2.11], "Fe3": [2.71, -2.71], "P3": [0.03, -0.03]}, "list_of_orders": [{"order": "the ground state's order (spins opposed in none of the Fe1–Fe4 pairs at 2.50 Å, half of the Fe2–Fe4 pairs at 2.62 Å, half of the Fe3–Fe4 pairs at 2.71 Å, all of the Fe2–Fe3 pairs at 2.73 Å and none of the Fe1–Fe4 pairs at 3.84 Å)", "energy_meV_per_magnetic_atom": -40}, {"order": "spins opposed in none of the Fe1–Fe4 pairs at 2.50 Å, half of the Fe2–Fe4 pairs at 2.62 Å, half of the Fe3–Fe4 pairs at 2.71 Å, none of the Fe2–Fe3 pairs at 2.73 Å and 2/3 of the Fe1–Fe4 pairs at 3.84 Å", "energy_meV_per_magnetic_atom": -35}, {"order": "spins opposed in none of the Fe1–Fe4 pairs at 2.50 Å, none of the Fe2–Fe4 pairs at 2.62 Å, all of the Fe3–Fe4 pairs at 2.71 Å, all of the Fe2–Fe3 pairs at 2.73 Å and none of the Fe1–Fe4 pairs at 3.84 Å", "energy_meV_per_magnetic_atom": -22}, {"order": "parallel spins", "energy_meV_per_magnetic_atom": 0}, {"order": "spins opposed in all of the Fe1–Fe4 pairs at 2.50 Å, all of the Fe2–Fe4 pairs at 2.62 Å, none of the Fe3–Fe4 pairs at 2.71 Å, all of the Fe2–Fe3 pairs at 2.73 Å and all of the Fe1–Fe4 pairs at 3.84 Å", "energy_meV_per_magnetic_atom": 1.0}]}, "ground_state": {"method": "r²SCAN", "program": "our DFT code", "energy_above_hull_meV_per_atom": 84}, "notes_on_the_results": {"notes": ["By their coarse meshes of k-points, the list's energies can be several meV off.", "The crystal's relaxation began in space group P-6 with 21 atoms in the primitive cell, and didn't keep that symmetry.", "Spins are parallel out to 2.68 Å, and opposed in all of the Fe2–Fe4 pairs at 2.73 Å and in all of the Fe2–Fe3 pairs at 2.74 Å.", "This is the lowest state found from 37 collinear starts. The list's distances and energies, per Fe, are from rougher runs with fewer k-points, on one structure from earlier in the search, far from the final one. With the two compared states relaxed and with the full k-points, this state lies 27 meV per Fe below parallel spins. The list leaves out further states, from −18.1 up.", "By our own fit to the orders' energies, the couplings compete. So a non-collinear order, which this search leaves out, may be lower."]}}